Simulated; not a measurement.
{"formula": "MnBe12", "space_group": "I4/mmm", "property": "orbital make-up of the electronic states", "method": {"name": "r²SCAN, with Löwdin's projections of the states", "program": "our DFT code", "known_error": "In our tests on 61 crystals, our DFT code and VASP agreed within 0.05 eV on a centre and 1 point on a share nine times in ten, but another choice of orbitals often changes a share by 10 to 60% of itself, and typically moves a centre by 0.1 eV, or by 0.3 for an early metal's d and 0.7 for a metal's p."}, "notes": ["Our DFT code projects the states on free atoms' orbitals, made orthogonal by Löwdin's method, and our own script averages over energy, so counts and shares are approximate.", "A shell's centre is the mean energy of the middle 80% of its filled states, over all its element's atoms, and its marks are the means around their 10% and 90% points. Its count includes its share of the bonds, so a formally empty shell has one too.", "Energies are from the Fermi level, and states are counted down to −12 eV. A shell may have gaps between its marks, so its centre is a mean and needn't be a level. Weight in a distant band can pull a mark far out, and the centre too.", "Densities of states are of both spins, and are converged to about 5%, except beside narrow peaks and in dips. Those at the Fermi level are averaged over about 0.1 eV, so beside a steep edge they take in its tail.", "The remaining notes are on the crystal's structure and ground state.", "r²SCAN can give a metal moments that are too large, or that the real one lacks, and can choose the wrong order."], "caution": "Some of these results are doubtful; see the notes after them.", "values": {"filled_shells": {"Mn 3d": {"electrons_per_atom": 5.7, "centre_eV": -2.67, "lower_mark_eV": -4.4, "upper_mark_eV": -0.9}}, "states_at_the_fermi_level_per_eV_per_atom": 0.18, "mean_states_per_eV_per_atom_in_ranges_from_the_fermi_level": {"−1.5 to 0 eV": 0.16, "−0.3 to 0 eV": 0.16, "0 to 0.3 eV": 0.17, "0 to 1.5 eV": 0.24}, "shares_at_the_fermi_level_percent": {"Mn 3d": 30, "the rest": 70}, "states_at_the_fermi_level_per_eV_per_atom_of_its_element": {"Mn 3d": 0.68}}, "structure": {"cell": {"a": 7.211, "c": 4.114}, "sites": [["Mn", "2a", 0, 0, 0], ["Be", "8f", 0.25, 0.25, 0.25], ["Be", "8i", 0.3482, 0, 0], ["Be", "8j", 0.2857, 0.5, 0]], "relaxed_in": "r²SCAN", "starting_structure": "a calculated one from the Materials Project"}, "ground_state": {"method": "r²SCAN", "program": "our DFT code", "energy_above_hull_meV_per_atom": 9, "magnetic_order": "ferromagnetic"}, "notes_on_the_results": {"notes": ["Within 1.5 eV of the Fermi level the density of states, per eV and atom and averaged over about 0.1 eV, is highest (0.42) at +1.00 eV. Within 1.5 eV of the Fermi level it is lowest (0.11) at +0.55 eV.", "The rest of the states lies in shells that aren't named, such as most elements' outer s, or in no orbital, as between the atoms. At the Fermi level it is so large that the named shells are a poor description. Most metals' empty p shells aren't projected on, so their neighbours' counts and shares take in part of that weight."]}, "run_times": {"this_property": ["Our DFT code, r²SCAN single point with density of states (13 atoms, 10×10×10 k-mesh, 18×18×18 k-mesh for the density of states, spin-polarised): 31 s on 16 vCPUs (AMD EPYC)."]}}